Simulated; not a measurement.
{"material": "amorphous HfZnO₃ on GaN", "family": "amorphous insulators on GaN and silicon carbide", "design": {"channel": "GaN", "host": "Zn", "guest": "Hf", "share": 0.5, "nitrogen": 0}, "what": "one periodic stack of amorphous HfZnO₃ and GaN(0001), with two interfaces", "formula": "Ga120Hf24Zn24H18N120O81", "method": "Quenched from the melt with the learned potential PET-MAD, and partly relaxed in r²SCAN with the channel's inner planes held. The barriers use this stack's line-up, HSE06 edges for the channel, and dielectric-dependent PBE0 edges for the vibrating glass. The channel is two mirrored halves, whose backs are capped with hydrogen and face each other across a gap.", "check_against_measurements": {"summary": "Barriers for holes were compared with 18 photoemission values from three groups, mostly of simple oxides on GaN. A change of insulator within one group's values was 0.63 eV off, against 1.03 eV for predicting no change, but among the metal oxides alone it was hardly better than predicting no change. Barriers for electrons failed the same check (1.6 eV off, no better than no change), and oxynitrides, the interface's own dipole and the other properties are unchecked.", "properties": {"barrier for holes": {"bar": "missed, with an error in a change of 0.63 eV, where 0.5 was allowed and predicting no change gives 1.03", "least_change_taken_as_resolved": "0.65 eV"}}, "failed": {"barrier for electrons": "an error in a change of 1.63 eV, against a bar of 0.50 and 1.60 for predicting no change"}}, "known_limit": "Against 12 measured cases on GaN and SiC, ten of this method's conduction edges were within about 0.8 eV, as often high as low. MgO's was about 3 eV too low, and that of an oxide of Al and Ti 1.5 eV too high. So a change in the barrier for electrons between insulators was no better than predicting none.", "caveats": ["By our own rule, a cell is partly crystallised if its cations' strongest Bragg peak is over half a perfect crystal's. Glassy ones have 0.15 to 0.4 of it, and some lie between.", "The hybrid's gaps of these glasses can miss those of real films by about 2 eV either way. Silica's is 9.9 eV against a measured 8.9 (Afanas'ev and Stesmans, 2000), and MgO's barriers on GaN are 2.3 eV for holes and 0.1 for electrons, against a measured 1.2 and 2.8 (Supardan and colleagues, 2019)."], "against_photoemission": "This very pair wasn't compared. In the check's HfO₂ on GaN, the barrier for holes is 0.31 eV above the median of 2 series of measurements (whose values span 1.3 eV). In the check's ZnO on GaN, the barrier for holes is 0.71 eV below one group's measured value. This design may miss by another amount.", "quench_ps": 14.1, "partly_crystallised": false, "strongest_bragg_peak_of_the_cations": 0.313, "barriers_ev": {"electrons": 1.069, "holes": 0.787}, "r2scan_gap_at_one_k_point_ev": 2.379, "largest_force_left_ev_angstrom": 0.095, "structure_from_learned_potential": {"lattice_angstrom": [[9.567, 5.524, 0.0], [-9.567, 5.524, 0.0], [0.0, 0.0, 46.351]], "sites_fractional": [["Ga", 0.0065, 0.5067, 0.6065], ["Ga", 0.1691, 0.8374, 0.6051], ["Ga", 0.0041, 0.0032, 0.6058], ["Ga", 0.1702, 0.3391, 0.6051], ["Ga", 0.3387, 0.6724, 0.6056], ["Ga", 0.339, 0.1734, 0.6045], ["Ga", 0.5039, 0.5048, 0.6038], ["Ga", 0.669, 0.8359, 0.6039], ["Ga", 0.5079, 0.0059, 0.6049], ["Ga", 0.6694, 0.3395, 0.6042], ["Ga", 0.836, 0.6726, 0.6063], ["Ga", 0.8414, 0.1756, 0.6038], ["N", 0.1716, 0.6724, 0.592], ["N", 0.3384, 0.0041, 0.5921], ["N", 0.1695, 0.1707, 0.5921], ["N", 0.3359, 0.5048, 0.5914], ["N", 0.5031, 0.8384, 0.5909], ["N", 0.503, 0.3377, 0.5902], ["N", 0.6706, 0.6709, 0.591], ["N", 0.8384, 0.0054, 0.5917], ["N", 0.6724, 0.1724, 0.5914], ["N", 0.8391, 0.5063, 0.5924], ["N", 0.0041, 0.8385, 0.5913], ["N", 0.0058, 0.3411, 0.5909], ["Ga", 0.1673, 0.6672, 0.5497], ["Ga", 0.3338, 0.0002, 0.5496], ["Ga", 0.1668, 0.167, 0.5496], ["Ga", 0.3335, 0.5006, 0.5493], ["Ga", 0.5, 0.8337, 0.5491], ["Ga", 0.5002, 0.3337, 0.5487], ["Ga", 0.6675, 0.6671, 0.5491], ["Ga", 0.8343, 0.0007, 0.5494], ["Ga", 0.6672, 0.1672, 0.5491], ["Ga", 0.8347, 0.5013, 0.5499], ["Ga", 0.0004, 0.834, 0.5494], ["Ga", 0.0011, 0.3348, 0.5491], ["N", 0.0, 0.5, 0.5355], ["N", 0.1667, 0.8333, 0.5355], ["N", 0.0, 0.0, 0.5355], ["N", 0.1667, 0.3333, 0.5355], ["N", 0.3333, 0.6667, 0.5355], ["N", 0.3333, 0.1667, 0.5355], ["N", 0.5, 0.5, 0.5355], ["N", 0.6667, 0.8333, 0.5355], ["N", 0.5, 0.0, 0.5355], ["N", 0.6667, 0.3333, 0.5355], ["N", 0.8333, 0.6667, 0.5355], ["N", 0.8333, 0.1667, 0.5355], ["Ga", 0.0, 0.5, 0.4933], ["Ga", 0.1667, 0.8333, 0.4933], ["Ga", 0.0, 0.0, 0.4933], ["Ga", 0.1667, 0.3333, 0.4933], ["Ga", 0.3333, 0.6667, 0.4933], ["Ga", 0.3333, 0.1667, 0.4933], ["Ga", 0.5, 0.5, 0.4933], ["Ga", 0.6667, 0.8333, 0.4933], ["Ga", 0.5, 0.0, 0.4933], ["Ga", 0.6667, 0.3333, 0.4933], ["Ga", 0.8333, 0.6667, 0.4933], ["Ga", 0.8333, 0.1667, 0.4933], ["N", 0.1667, 0.6667, 0.4795], ["N", 0.3333, 1.0, 0.4795], ["N", 0.1667, 0.1667, 0.4795], ["N", 0.3333, 0.5, 0.4795], ["N", 0.5, 0.8333, 0.4795], ["N", 0.5, 0.3333, 0.4795], ["N", 0.6667, 0.6667, 0.4795], ["N", 0.8333, 1.0, 0.4795], ["N", 0.6667, 0.1667, 0.4795], ["N", 0.8333, 0.5, 0.4795], ["N", 0.0, 0.8333, 0.4795], ["N", 1.0, 0.3333, 0.4795], ["Ga", 0.1667, 0.6667, 0.4372], ["Ga", 0.3333, 1.0, 0.4372], ["Ga", 0.1667, 0.1667, 0.4372], ["Ga", 0.3333, 0.5, 0.4372], ["Ga", 0.5, 0.8333, 0.4372], ["Ga", 0.5, 0.3333, 0.4372], ["Ga", 0.6667, 0.6667, 0.4372], ["Ga", 0.8333, 1.0, 0.4372], ["Ga", 0.6667, 0.1667, 0.4372], ["Ga", 0.8333, 0.5, 0.4372], ["Ga", 0.0, 0.8333, 0.4372], ["Ga", 1.0, 0.3333, 0.4372], ["N", 0.0, 0.5, 0.4234], ["N", 0.1667, 0.8333, 0.4234], ["N", 0.0, 0.0, 0.4234], ["N", 0.1667, 0.3333, 0.4234], ["N", 0.3333, 0.6667, 0.4234], ["N", 0.3333, 0.1667, 0.4234], ["N", 0.5, 0.5, 0.4234], ["N", 0.6667, 0.8333, 0.4234], ["N", 0.5, 0.0, 0.4234], ["N", 0.6667, 0.3333, 0.4234], ["N", 0.8333, 0.6667, 0.4234], ["N", 0.8333, 0.1667, 0.4234], ["Ga", 0.0, 0.5, 0.3812], ["Ga", 0.1667, 0.8333, 0.3812], ["Ga", 0.0, 0.0, 0.3812], ["Ga", 0.1667, 0.3333, 0.3812], ["Ga", 0.3333, 0.6667, 0.3812], ["Ga", 0.3333, 0.1667, 0.3812], ["Ga", 0.5, 0.5, 0.3812], ["Ga", 0.6667, 0.8333, 0.3812], ["Ga", 0.5, 0.0, 0.3812], ["Ga", 0.6667, 0.3333, 0.3812], ["Ga", 0.8333, 0.6667, 0.3812], ["Ga", 0.8333, 0.1667, 0.3812], ["N", 0.1667, 0.6667, 0.3674], ["N", 0.3333, 1.0, 0.3674], ["N", 0.1667, 0.1667, 0.3674], ["N", 0.3333, 0.5, 0.3674], ["N", 0.5, 0.8333, 0.3674], ["N", 0.5, 0.3333, 0.3674], ["N", 0.6667, 0.6667, 0.3674], ["N", 0.8333, 1.0, 0.3674], ["N", 0.6667, 0.1667, 0.3674], ["N", 0.8333, 0.5, 0.3674], ["N", 0.0, 0.8333, 0.3674], ["N", 1.0, 0.3333, 0.3674], ["H", 0.3333, 1.0, 0.3454], ["H", 0.1667, 0.1667, 0.3454], ["H", 0.3333, 0.5, 0.3454], ["H", 0.5, 0.8333, 0.3454], ["H", 0.6667, 0.6667, 0.3454], ["H", 0.6667, 0.1667, 0.3454], ["H", 0.8333, 0.5, 0.3454], ["H", 0.0, 0.8333, 0.3454], ["H", 1.0, 0.3333, 0.3454], ["Ga", 0.0041, 0.5013, 0.0009], ["Ga", 0.1642, 0.836, 0.9993], ["Ga", 0.9977, 0.0015, 0.0013], ["Ga", 0.1701, 0.3421, 0.9983], ["Ga", 0.3389, 0.6736, 0.0005], ["Ga", 0.3289, 0.1636, 0.001], ["Ga", 0.5012, 0.5001, 0.0001], ["Ga", 0.6674, 0.8344, 0.0024], ["Ga", 0.503, 0.9996, 0.9996], ["Ga", 0.6668, 0.3324, 0.9997], ["Ga", 0.834, 0.6659, 0.0012], ["Ga", 0.8343, 0.1684, 0.0002], ["N", 0.1701, 0.6727, 0.0138], ["N", 0.3341, 0.9995, 0.0131], ["N", 0.1669, 0.1723, 0.0132], ["N", 0.3364, 0.5038, 0.0133], ["N", 0.5018, 0.8367, 0.0151], ["N", 0.4982, 0.3312, 0.0135], ["N", 0.6668, 0.6649, 0.0145], ["N", 0.833, 0.0026, 0.0147], ["N", 0.6669, 0.1665, 0.0137], ["N", 0.834, 0.4979, 0.0137], ["N", 0.9996, 0.8351, 0.0143], ["N", 0.0019, 0.334, 0.0139], ["Ga", 0.1674, 0.668, 0.0559], ["Ga", 0.3336, 0.9995, 0.0557], ["Ga", 0.1669, 0.1682, 0.0558], ["Ga", 0.3336, 0.5002, 0.0557], ["Ga", 0.4999, 0.8339, 0.0566], ["Ga", 0.5001, 0.3332, 0.0558], ["Ga", 0.6666, 0.6661, 0.0563], ["Ga", 0.8334, 0.0007, 0.0564], ["Ga", 0.6667, 0.1665, 0.0559], ["Ga", 0.8334, 0.4993, 0.0559], ["Ga", 0.0003, 0.8335, 0.0562], ["Ga", 0.0005, 0.3332, 0.0559], ["N", 0.0, 0.5, 0.0698], ["N", 0.1667, 0.8333, 0.0698], ["N", 0.0, 0.0, 0.0698], ["N", 0.1667, 0.3333, 0.0698], ["N", 0.3333, 0.6667, 0.0698], ["N", 0.3333, 0.1667, 0.0698], ["N", 0.5, 0.5, 0.0698], ["N", 0.6667, 0.8333, 0.0698], ["N", 0.5, 0.0, 0.0698], ["N", 0.6667, 0.3333, 0.0698], ["N", 0.8333, 0.6667, 0.0698], ["N", 0.8333, 0.1667, 0.0698], ["Ga", 0.0, 0.5, 0.1121], ["Ga", 0.1667, 0.8333, 0.1121], ["Ga", 0.0, 0.0, 0.1121], ["Ga", 0.1667, 0.3333, 0.1121], ["Ga", 0.3333, 0.6667, 0.1121], ["Ga", 0.3333, 0.1667, 0.1121], ["Ga", 0.5, 0.5, 0.1121], ["Ga", 0.6667, 0.8333, 0.1121], ["Ga", 0.5, 0.0, 0.1121], ["Ga", 0.6667, 0.3333, 0.1121], ["Ga", 0.8333, 0.6667, 0.1121], ["Ga", 0.8333, 0.1667, 0.1121], ["N", 0.1667, 0.6667, 0.1259], ["N", 0.3333, 1.0, 0.1259], ["N", 0.1667, 0.1667, 0.1259], ["N", 0.3333, 0.5, 0.1259], ["N", 0.5, 0.8333, 0.1259], ["N", 0.5, 0.3333, 0.1259], ["N", 0.6667, 0.6667, 0.1259], ["N", 0.8333, 1.0, 0.1259], ["N", 0.6667, 0.1667, 0.1259], ["N", 0.8333, 0.5, 0.1259], ["N", 0.0, 0.8333, 0.1259], ["N", 1.0, 0.3333, 0.1259], ["Ga", 0.1667, 0.6667, 0.1681], ["Ga", 0.3333, 1.0, 0.1681], ["Ga", 0.1667, 0.1667, 0.1681], ["Ga", 0.3333, 0.5, 0.1681], ["Ga", 0.5, 0.8333, 0.1681], ["Ga", 0.5, 0.3333, 0.1681], ["Ga", 0.6667, 0.6667, 0.1681], ["Ga", 0.8333, 1.0, 0.1681], ["Ga", 0.6667, 0.1667, 0.1681], ["Ga", 0.8333, 0.5, 0.1681], ["Ga", 0.0, 0.8333, 0.1681], ["Ga", 1.0, 0.3333, 0.1681], ["N", 0.0, 0.5, 0.1819], ["N", 0.1667, 0.8333, 0.1819], ["N", 0.0, 0.0, 0.1819], ["N", 0.1667, 0.3333, 0.1819], ["N", 0.3333, 0.6667, 0.1819], ["N", 0.3333, 0.1667, 0.1819], ["N", 0.5, 0.5, 0.1819], ["N", 0.6667, 0.8333, 0.1819], ["N", 0.5, 0.0, 0.1819], ["N", 0.6667, 0.3333, 0.1819], ["N", 0.8333, 0.6667, 0.1819], ["N", 0.8333, 0.1667, 0.1819], ["Ga", 0.0, 0.5, 0.2241], ["Ga", 0.1667, 0.8333, 0.2241], ["Ga", 0.0, 0.0, 0.2241], ["Ga", 0.1667, 0.3333, 0.2241], ["Ga", 0.3333, 0.6667, 0.2241], ["Ga", 0.3333, 0.1667, 0.2241], ["Ga", 0.5, 0.5, 0.2241], ["Ga", 0.6667, 0.8333, 0.2241], ["Ga", 0.5, 0.0, 0.2241], ["Ga", 0.6667, 0.3333, 0.2241], ["Ga", 0.8333, 0.6667, 0.2241], ["Ga", 0.8333, 0.1667, 0.2241], ["N", 0.1667, 0.6667, 0.2379], ["N", 0.3333, 1.0, 0.2379], ["N", 0.1667, 0.1667, 0.2379], ["N", 0.3333, 0.5, 0.2379], ["N", 0.5, 0.8333, 0.2379], ["N", 0.5, 0.3333, 0.2379], ["N", 0.6667, 0.6667, 0.2379], ["N", 0.8333, 1.0, 0.2379], ["N", 0.6667, 0.1667, 0.2379], ["N", 0.8333, 0.5, 0.2379], ["N", 0.0, 0.8333, 0.2379], ["N", 1.0, 0.3333, 0.2379], ["H", 0.3333, 1.0, 0.2599], ["H", 0.1667, 0.1667, 0.2599], ["H", 0.3333, 0.5, 0.2599], ["H", 0.5, 0.8333, 0.2599], ["H", 0.6667, 0.6667, 0.2599], ["H", 0.6667, 0.1667, 0.2599], ["H", 0.8333, 0.5, 0.2599], ["H", 0.0, 0.8333, 0.2599], ["H", 1.0, 0.3333, 0.2599], ["Zn", 0.1778, 0.6744, 0.6709], ["O", 0.9374, 0.8896, 0.7089], ["Zn", 0.5404, 0.4779, 0.8485], ["O", 0.0434, 0.2058, 0.6971], ["Zn", 0.6964, 0.204, 0.6626], ["O", 0.8434, 0.3652, 0.7477], ["O", 0.387, 0.8409, 0.8052], ["O", 0.5222, 0.5535, 0.8099], ["O", 0.4599, 0.5505, 0.756], ["O", 0.9702, 0.8223, 0.9049], ["O", 0.0825, 0.6331, 0.913], ["O", 0.0013, 0.005, 0.647], ["Hf", 0.1648, 0.0835, 0.8109], ["O", 0.5641, 0.3222, 0.8584], ["O", 0.3963, 0.9964, 0.8522], ["Zn", 0.3476, 0.9769, 0.9421], ["Zn", 0.7324, 0.1542, 0.7237], ["Hf", 0.6932, 0.1788, 0.9318], ["O", 0.8585, 0.1043, 0.7499], ["Hf", 0.0935, 0.9836, 0.9296], ["O", 0.168, 0.8449, 0.6459], ["O", 0.2871, 0.2849, 0.7992], ["O", 0.9982, 0.1094, 0.8054], ["O", 0.8262, 0.6158, 0.749], ["O", 0.7068, 0.0045, 0.6931], ["Hf", 0.4729, 0.3074, 0.9394], ["O", 0.5204, 0.0162, 0.646], ["Hf", 0.6406, 0.5563, 0.7733], ["O", 0.2862, 0.0041, 0.7946], ["O", 0.0363, 0.5265, 0.9621], ["O", 0.0026, 0.6675, 0.6947], ["O", 0.1877, 0.4221, 0.7548], ["Hf", 0.5515, 0.9712, 0.833], ["Hf", 0.6961, 0.295, 0.78], ["O", 0.728, 0.9622, 0.8169], ["O", 0.5767, 0.3586, 0.7582], ["Hf", 0.8815, 0.1667, 0.8288], ["O", 0.6733, 0.4729, 0.6982], ["O", 0.2572, 0.9839, 0.9058], ["O", 0.3645, 0.2913, 0.9041], ["Hf", 0.524, 0.8414, 0.6725], ["O", 0.9088, 0.4746, 0.852], ["O", 0.352, 0.8469, 0.6872], ["O", 0.4817, 0.6754, 0.6965], ["Hf", 0.3235, 0.4681, 0.7935], ["O", 0.1527, 0.8577, 0.9588], ["O", 0.3711, 0.4715, 0.8631], ["Zn", 0.9446, 0.7455, 0.7794], ["O", 0.1979, 0.7115, 0.8584], ["O", 0.6435, 0.0024, 0.9112], ["O", 0.1829, 0.518, 0.6971], ["Hf", 0.3315, 0.6304, 0.8647], ["O", 0.1826, 0.0074, 0.6886], ["Hf", 0.3512, 0.6118, 0.7295], ["O", 0.4031, 0.7813, 0.749], ["O", 0.365, 0.7019, 0.9063], ["Zn", 0.6787, 0.6664, 0.9467], ["O", 0.1677, 0.3404, 0.6455], ["Zn", 0.8542, 0.9645, 0.7797], ["Zn", 0.3527, 0.5125, 0.6646], ["Hf", 0.844, 0.5068, 0.7163], ["O", 0.1638, 0.4503, 0.8962], ["O", 0.0365, 0.5096, 0.6459], ["O", 0.3473, 0.3584, 0.6908], ["O", 0.5246, 0.1869, 0.9126], ["Zn", 0.8344, 0.0142, 0.6582], ["Zn", 0.7915, 0.7516, 0.8878], ["O", 0.5088, 0.9893, 0.9588], ["Hf", 0.1983, 0.2908, 0.8799], ["O", 0.7368, 0.6611, 0.8515], ["O", 0.5144, 0.4868, 0.9596], ["O", 0.1686, 0.371, 0.958], ["O", 0.7658, 0.7599, 0.7877], ["Hf", 0.522, 0.3658, 0.6705], ["O", 0.8201, 0.3218, 0.9048], ["Hf", 0.133, 0.9784, 0.7334], ["Zn", 0.7292, 0.3132, 0.8669], ["Zn", 0.9931, 0.464, 0.8879], ["O", 0.4867, 0.1804, 0.692], ["O", 0.839, 0.3218, 0.6934], ["O", 0.6399, 0.7275, 0.9106], ["Zn", 0.1785, 0.18, 0.6667], ["O", 0.8589, 0.1942, 0.6445], ["O", 0.2502, 0.1725, 0.8534], ["Hf", 0.993, 0.8231, 0.6718], ["O", 0.0341, 0.6736, 0.8055], ["Hf", 0.3997, 0.1528, 0.8758], ["O", 0.0351, 0.9448, 0.7718], ["O", 0.5832, 0.106, 0.7988], ["Hf", 0.5421, 0.8227, 0.9302], ["O", 0.5009, 0.496, 0.6432], ["O", 0.0812, 0.1423, 0.911], ["O", 0.8343, 0.6612, 0.9615], ["Hf", 0.0227, 0.3585, 0.6731], ["O", 0.2652, 0.1762, 0.7394], ["O", 0.6669, 0.8542, 0.6432], ["Zn", 0.0067, 0.1933, 0.9447], ["O", 0.0934, 0.9111, 0.8368], ["O", 0.6508, 0.331, 0.6436], ["Hf", 0.1965, 0.5517, 0.9358], ["Hf", 0.3485, 0.0115, 0.6698], ["O", 0.2258, 0.53, 0.8215], ["O", 0.5685, 0.1216, 0.7452], ["Hf", 0.2132, 0.8364, 0.8245], ["Zn", 0.1388, 0.7959, 0.8886], ["O", 0.3565, 0.6878, 0.9605], ["Zn", 0.4563, 0.2177, 0.7318], ["O", 0.8384, 0.1805, 0.96], ["O", 0.657, 0.819, 0.9635], ["O", 0.7255, 0.4684, 0.8019], ["Zn", 0.85, 0.5936, 0.8327], ["O", 0.9971, 0.0184, 0.9621], ["O", 0.3451, 0.176, 0.6447], ["O", 0.3177, 0.1487, 0.9597], ["O", 0.8991, 0.3152, 0.8003], ["O", 0.0278, 0.2491, 0.8572], ["Zn", 0.2129, 0.3029, 0.7234], ["Zn", 0.9821, 0.3043, 0.7616], ["Zn", 0.8859, 0.0284, 0.7147], ["Zn", 0.9855, 0.6587, 0.9444], ["O", 0.2577, 0.9101, 0.7403], ["O", 0.3587, 0.6816, 0.6455], ["O", 0.5128, 0.7789, 0.8498], ["Zn", 0.0383, 0.5009, 0.8198], ["Hf", 0.414, 0.9537, 0.7681], ["O", 0.7128, 0.143, 0.8517], ["Zn", 0.6663, 0.7606, 0.8255], ["O", 0.8512, 0.7033, 0.6448], ["O", 0.6417, 0.3046, 0.96]]}, "structure_after_r2scan": {"lattice_angstrom": [[9.567, 5.524, 0.0], [-9.567, 5.524, 0.0], [0.0, 0.0, 46.351]], "sites_fractional": [["Ga", 0.0043, 0.5032, 0.6065], ["Ga", 0.166, 0.8335, 0.6049], ["Ga", 0.0014, 0.9997, 0.6057], ["Ga", 0.1675, 0.3355, 0.6052], ["Ga", 0.3361, 0.6688, 0.6055], ["Ga", 0.336, 0.1699, 0.6045], ["Ga", 0.5012, 0.5013, 0.6041], ["Ga", 0.6658, 0.8324, 0.604], ["Ga", 0.5048, 0.0023, 0.6048], ["Ga", 0.6664, 0.3359, 0.6045], ["Ga", 0.8332, 0.6689, 0.6059], ["Ga", 0.8387, 0.1723, 0.6037], ["N", 0.1693, 0.6691, 0.5919], ["N", 0.3357, 0.0009, 0.592], ["N", 0.1669, 0.1675, 0.5919], ["N", 0.3336, 0.5014, 0.5913], ["N", 0.5006, 0.8353, 0.5908], ["N", 0.5006, 0.3347, 0.5903], ["N", 0.6676, 0.6676, 0.5909], ["N", 0.8358, 0.002, 0.5917], ["N", 0.6698, 0.1692, 0.5913], ["N", 0.8366, 0.5026, 0.5925], ["N", 0.0014, 0.8353, 0.5912], ["N", 0.0034, 0.3379, 0.5909], ["Ga", 0.167, 0.6668, 0.5497], ["Ga", 0.3336, 0.9999, 0.5496], ["Ga", 0.1665, 0.1668, 0.5496], ["Ga", 0.3332, 0.5003, 0.5494], ["Ga", 0.4997, 0.8334, 0.5491], ["Ga", 0.5, 0.3336, 0.5488], ["Ga", 0.6671, 0.6667, 0.5492], ["Ga", 0.834, 0.0003, 0.5494], ["Ga", 0.6669, 0.167, 0.5492], ["Ga", 0.8343, 0.5008, 0.5499], ["Ga", 0.0001, 0.8337, 0.5494], ["Ga", 0.0009, 0.3346, 0.5492], ["N", 0.0, 0.5, 0.5355], ["N", 0.1667, 0.8333, 0.5355], ["N", 0.0, 0.0, 0.5355], ["N", 0.1667, 0.3333, 0.5355], ["N", 0.3333, 0.6667, 0.5355], ["N", 0.3333, 0.1667, 0.5355], ["N", 0.5, 0.5, 0.5355], ["N", 0.6667, 0.8333, 0.5355], ["N", 0.5, 0.0, 0.5355], ["N", 0.6667, 0.3333, 0.5355], ["N", 0.8333, 0.6667, 0.5355], ["N", 0.8333, 0.1667, 0.5355], ["Ga", 0.0, 0.5, 0.4933], ["Ga", 0.1667, 0.8333, 0.4933], ["Ga", 0.0, 0.0, 0.4933], ["Ga", 0.1667, 0.3333, 0.4933], ["Ga", 0.3333, 0.6667, 0.4933], ["Ga", 0.3333, 0.1667, 0.4933], ["Ga", 0.5, 0.5, 0.4933], ["Ga", 0.6667, 0.8333, 0.4933], ["Ga", 0.5, 0.0, 0.4933], ["Ga", 0.6667, 0.3333, 0.4933], ["Ga", 0.8333, 0.6667, 0.4933], ["Ga", 0.8333, 0.1667, 0.4933], ["N", 0.1667, 0.6667, 0.4795], ["N", 0.3333, 1.0, 0.4795], ["N", 0.1667, 0.1667, 0.4795], ["N", 0.3333, 0.5, 0.4795], ["N", 0.5, 0.8333, 0.4795], ["N", 0.5, 0.3333, 0.4795], ["N", 0.6667, 0.6667, 0.4795], ["N", 0.8333, 1.0, 0.4795], ["N", 0.6667, 0.1667, 0.4795], ["N", 0.8333, 0.5, 0.4795], ["N", 0.0, 0.8333, 0.4795], ["N", 1.0, 0.3333, 0.4795], ["Ga", 0.1667, 0.6667, 0.4372], ["Ga", 0.3333, 1.0, 0.4372], ["Ga", 0.1667, 0.1667, 0.4372], ["Ga", 0.3333, 0.5, 0.4372], ["Ga", 0.5, 0.8333, 0.4372], ["Ga", 0.5, 0.3333, 0.4372], ["Ga", 0.6667, 0.6667, 0.4372], ["Ga", 0.8333, 1.0, 0.4372], ["Ga", 0.6667, 0.1667, 0.4372], ["Ga", 0.8333, 0.5, 0.4372], ["Ga", 0.0, 0.8333, 0.4372], ["Ga", 1.0, 0.3333, 0.4372], ["N", 0.0, 0.5, 0.4234], ["N", 0.1667, 0.8333, 0.4234], ["N", 0.0, 0.0, 0.4234], ["N", 0.1667, 0.3333, 0.4234], ["N", 0.3333, 0.6667, 0.4234], ["N", 0.3333, 0.1667, 0.4234], ["N", 0.5, 0.5, 0.4234], ["N", 0.6667, 0.8333, 0.4234], ["N", 0.5, 0.0, 0.4234], ["N", 0.6667, 0.3333, 0.4234], ["N", 0.8333, 0.6667, 0.4234], ["N", 0.8333, 0.1667, 0.4234], ["Ga", 0.0, 0.5, 0.3812], ["Ga", 0.1667, 0.8333, 0.3812], ["Ga", 0.0, 0.0, 0.3812], ["Ga", 0.1667, 0.3333, 0.3812], ["Ga", 0.3333, 0.6667, 0.3812], ["Ga", 0.3333, 0.1667, 0.3812], ["Ga", 0.5, 0.5, 0.3812], ["Ga", 0.6667, 0.8333, 0.3812], ["Ga", 0.5, 0.0, 0.3812], ["Ga", 0.6667, 0.3333, 0.3812], ["Ga", 0.8333, 0.6667, 0.3812], ["Ga", 0.8333, 0.1667, 0.3812], ["N", 0.1667, 0.6667, 0.3674], ["N", 0.3333, 1.0, 0.3674], ["N", 0.1667, 0.1667, 0.3674], ["N", 0.3333, 0.5, 0.3674], ["N", 0.5, 0.8333, 0.3674], ["N", 0.5, 0.3333, 0.3674], ["N", 0.6667, 0.6667, 0.3674], ["N", 0.8333, 1.0, 0.3674], ["N", 0.6667, 0.1667, 0.3674], ["N", 0.8333, 0.5, 0.3674], ["N", 0.0, 0.8333, 0.3674], ["N", 1.0, 0.3333, 0.3674], ["H", 0.3333, 1.0, 0.3454], ["H", 0.1667, 0.1667, 0.3454], ["H", 0.3333, 0.5, 0.3454], ["H", 0.5, 0.8333, 0.3454], ["H", 0.6667, 0.6667, 0.3454], ["H", 0.6667, 0.1667, 0.3454], ["H", 0.8333, 0.5, 0.3454], ["H", 0.0, 0.8333, 0.3454], ["H", 1.0, 0.3333, 0.3454], ["Ga", 0.0017, 0.4978, 0.0013], ["Ga", 0.1611, 0.8323, 0.9993], ["Ga", 0.9956, 0.9978, 0.0016], ["Ga", 0.1668, 0.3373, 0.9983], ["Ga", 0.3358, 0.6696, 0.0002], ["Ga", 0.3276, 0.1611, 0.0013], ["Ga", 0.4987, 0.4963, 1.0], ["Ga", 0.6648, 0.8315, 0.0019], ["Ga", 0.4995, 0.9958, 0.9996], ["Ga", 0.6637, 0.3287, 0.9992], ["Ga", 0.8318, 0.6637, 0.0013], ["Ga", 0.8314, 0.1652, 1.0], ["N", 0.168, 0.6696, 0.0139], ["N", 0.3314, 0.996, 0.0133], ["N", 0.1648, 0.169, 0.0134], ["N", 0.3337, 0.5002, 0.0132], ["N", 0.4991, 0.833, 0.0149], ["N", 0.4969, 0.3288, 0.0138], ["N", 0.6644, 0.6623, 0.0144], ["N", 0.8304, 0.9995, 0.0146], ["N", 0.6644, 0.1635, 0.0136], ["N", 0.8313, 0.4948, 0.0135], ["N", 0.9976, 0.832, 0.0146], ["N", 0.9994, 0.3302, 0.014], ["Ga", 0.1674, 0.6678, 0.0558], ["Ga", 0.3333, 0.999, 0.0557], ["Ga", 0.1666, 0.168, 0.0557], ["Ga", 0.3333, 0.4999, 0.0555], ["Ga", 0.4996, 0.8335, 0.0564], ["Ga", 0.5, 0.333, 0.0558], ["Ga", 0.6663, 0.6659, 0.0562], ["Ga", 0.8329, 0.0004, 0.0563], ["Ga", 0.6664, 0.1662, 0.0557], ["Ga", 0.8328, 0.4989, 0.0558], ["Ga", 0.0001, 0.8332, 0.0563], ["Ga", 0.0002, 0.3326, 0.0559], ["N", 0.0, 0.5, 0.0698], ["N", 0.1667, 0.8333, 0.0698], ["N", 0.0, 0.0, 0.0698], ["N", 0.1667, 0.3333, 0.0698], ["N", 0.3333, 0.6667, 0.0698], ["N", 0.3333, 0.1667, 0.0698], ["N", 0.5, 0.5, 0.0698], ["N", 0.6667, 0.8333, 0.0698], ["N", 0.5, 0.0, 0.0698], ["N", 0.6667, 0.3333, 0.0698], ["N", 0.8333, 0.6667, 0.0698], ["N", 0.8333, 0.1667, 0.0698], ["Ga", 0.0, 0.5, 0.1121], ["Ga", 0.1667, 0.8333, 0.1121], ["Ga", 0.0, 0.0, 0.1121], ["Ga", 0.1667, 0.3333, 0.1121], ["Ga", 0.3333, 0.6667, 0.1121], ["Ga", 0.3333, 0.1667, 0.1121], ["Ga", 0.5, 0.5, 0.1121], ["Ga", 0.6667, 0.8333, 0.1121], ["Ga", 0.5, 0.0, 0.1121], ["Ga", 0.6667, 0.3333, 0.1121], ["Ga", 0.8333, 0.6667, 0.1121], ["Ga", 0.8333, 0.1667, 0.1121], ["N", 0.1667, 0.6667, 0.1259], ["N", 0.3333, 1.0, 0.1259], ["N", 0.1667, 0.1667, 0.1259], ["N", 0.3333, 0.5, 0.1259], ["N", 0.5, 0.8333, 0.1259], ["N", 0.5, 0.3333, 0.1259], ["N", 0.6667, 0.6667, 0.1259], ["N", 0.8333, 1.0, 0.1259], ["N", 0.6667, 0.1667, 0.1259], ["N", 0.8333, 0.5, 0.1259], ["N", 0.0, 0.8333, 0.1259], ["N", 1.0, 0.3333, 0.1259], ["Ga", 0.1667, 0.6667, 0.1681], ["Ga", 0.3333, 1.0, 0.1681], ["Ga", 0.1667, 0.1667, 0.1681], ["Ga", 0.3333, 0.5, 0.1681], ["Ga", 0.5, 0.8333, 0.1681], ["Ga", 0.5, 0.3333, 0.1681], ["Ga", 0.6667, 0.6667, 0.1681], ["Ga", 0.8333, 1.0, 0.1681], ["Ga", 0.6667, 0.1667, 0.1681], ["Ga", 0.8333, 0.5, 0.1681], ["Ga", 0.0, 0.8333, 0.1681], ["Ga", 1.0, 0.3333, 0.1681], ["N", 0.0, 0.5, 0.1819], ["N", 0.1667, 0.8333, 0.1819], ["N", 0.0, 0.0, 0.1819], ["N", 0.1667, 0.3333, 0.1819], ["N", 0.3333, 0.6667, 0.1819], ["N", 0.3333, 0.1667, 0.1819], ["N", 0.5, 0.5, 0.1819], ["N", 0.6667, 0.8333, 0.1819], ["N", 0.5, 0.0, 0.1819], ["N", 0.6667, 0.3333, 0.1819], ["N", 0.8333, 0.6667, 0.1819], ["N", 0.8333, 0.1667, 0.1819], ["Ga", 0.0, 0.5, 0.2241], ["Ga", 0.1667, 0.8333, 0.2241], ["Ga", 0.0, 0.0, 0.2241], ["Ga", 0.1667, 0.3333, 0.2241], ["Ga", 0.3333, 0.6667, 0.2241], ["Ga", 0.3333, 0.1667, 0.2241], ["Ga", 0.5, 0.5, 0.2241], ["Ga", 0.6667, 0.8333, 0.2241], ["Ga", 0.5, 0.0, 0.2241], ["Ga", 0.6667, 0.3333, 0.2241], ["Ga", 0.8333, 0.6667, 0.2241], ["Ga", 0.8333, 0.1667, 0.2241], ["N", 0.1667, 0.6667, 0.2379], ["N", 0.3333, 1.0, 0.2379], ["N", 0.1667, 0.1667, 0.2379], ["N", 0.3333, 0.5, 0.2379], ["N", 0.5, 0.8333, 0.2379], ["N", 0.5, 0.3333, 0.2379], ["N", 0.6667, 0.6667, 0.2379], ["N", 0.8333, 1.0, 0.2379], ["N", 0.6667, 0.1667, 0.2379], ["N", 0.8333, 0.5, 0.2379], ["N", 0.0, 0.8333, 0.2379], ["N", 1.0, 0.3333, 0.2379], ["H", 0.3333, 1.0, 0.2599], ["H", 0.1667, 0.1667, 0.2599], ["H", 0.3333, 0.5, 0.2599], ["H", 0.5, 0.8333, 0.2599], ["H", 0.6667, 0.6667, 0.2599], ["H", 0.6667, 0.1667, 0.2599], ["H", 0.8333, 0.5, 0.2599], ["H", 0.0, 0.8333, 0.2599], ["H", 1.0, 0.3333, 0.2599], ["Zn", 0.1673, 0.6649, 0.6721], ["O", 0.9246, 0.8762, 0.7082], ["Zn", 0.5216, 0.4549, 0.8477], ["O", 0.0332, 0.1942, 0.6964], ["Zn", 0.6879, 0.193, 0.6627], ["O", 0.8243, 0.3416, 0.7471], ["O", 0.3677, 0.8201, 0.8052], ["O", 0.5036, 0.5309, 0.8092], ["O", 0.4443, 0.5278, 0.7553], ["O", 0.948, 0.796, 0.905], ["O", 0.0689, 0.6152, 0.9129], ["O", 0.996, 0.9976, 0.6468], ["Hf", 0.1463, 0.0618, 0.8112], ["O", 0.5465, 0.3014, 0.859], ["O", 0.3779, 0.9746, 0.8527], ["Zn", 0.3391, 0.9734, 0.9423], ["Zn", 0.7181, 0.139, 0.7241], ["Hf", 0.6804, 0.1638, 0.9318], ["O", 0.8432, 0.0858, 0.7498], ["Hf", 0.0709, 0.9575, 0.9292], ["O", 0.1607, 0.8373, 0.6454], ["O", 0.2644, 0.2642, 0.7995], ["O", 0.9763, 0.0814, 0.8062], ["O", 0.8131, 0.5955, 0.7493], ["O", 0.697, 0.997, 0.6928], ["Hf", 0.4642, 0.2977, 0.9387], ["O", 0.5127, 0.0074, 0.6457], ["Hf", 0.6245, 0.5348, 0.773], ["O", 0.2674, 0.9836, 0.7949], ["O", 0.0295, 0.5164, 0.9625], ["O", 0.9935, 0.6573, 0.6948], ["O", 0.1721, 0.4034, 0.7542], ["Hf", 0.5329, 0.95, 0.8329], ["Hf", 0.6785, 0.2734, 0.78], ["O", 0.7073, 0.9402, 0.8164], ["O", 0.5617, 0.3386, 0.7577], ["Hf", 0.8631, 0.145, 0.8288], ["O", 0.6654, 0.4632, 0.6981], ["O", 0.2382, 0.9659, 0.906], ["O", 0.3487, 0.2741, 0.9042], ["Hf", 0.5156, 0.8306, 0.6726], ["O", 0.8925, 0.4537, 0.8517], ["O", 0.3449, 0.8387, 0.6872], ["O", 0.473, 0.6649, 0.6966], ["Hf", 0.3052, 0.4472, 0.7929], ["O", 0.1444, 0.8484, 0.9589], ["O", 0.3531, 0.4498, 0.8627], ["Zn", 0.9291, 0.7277, 0.7795], ["O", 0.1812, 0.6907, 0.8584], ["O", 0.6307, 0.9871, 0.9113], ["O", 0.1739, 0.5082, 0.697], ["Hf", 0.3142, 0.6087, 0.8644], ["O", 0.1743, 0.9936, 0.689], ["Hf", 0.3401, 0.5946, 0.7294], ["O", 0.3902, 0.7608, 0.7497], ["O", 0.3513, 0.6833, 0.906], ["Zn", 0.6726, 0.6577, 0.9465], ["O", 0.1621, 0.3326, 0.6454], ["Zn", 0.8351, 0.9432, 0.7794], ["Zn", 0.3452, 0.5032, 0.6646], ["Hf", 0.8343, 0.4926, 0.716], ["O", 0.1481, 0.4304, 0.8963], ["O", 0.0326, 0.5027, 0.6458], ["O", 0.3371, 0.3453, 0.691], ["O", 0.5061, 0.1654, 0.9134], ["Zn", 0.8289, 0.0068, 0.6581], ["Zn", 0.7721, 0.7291, 0.8866], ["O", 0.4995, 0.9804, 0.9591], ["Hf", 0.1809, 0.2694, 0.8797], ["O", 0.7168, 0.6379, 0.8506], ["O", 0.509, 0.4771, 0.9598], ["O", 0.16, 0.3586, 0.9579], ["O", 0.7485, 0.7391, 0.7871], ["Hf", 0.5138, 0.3561, 0.6707], ["O", 0.8017, 0.3074, 0.9043], ["Hf", 0.1174, 0.959, 0.7335], ["Zn", 0.7132, 0.2933, 0.8662], ["Zn", 0.9778, 0.4459, 0.8877], ["O", 0.4795, 0.1701, 0.6916], ["O", 0.833, 0.3158, 0.6926], ["O", 0.6253, 0.7105, 0.9104], ["Zn", 0.1707, 0.1702, 0.6668], ["O", 0.8527, 0.1864, 0.6443], ["O", 0.2333, 0.1516, 0.8535], ["Hf", 0.9843, 0.8128, 0.6715], ["O", 0.0156, 0.6535, 0.8057], ["Hf", 0.3819, 0.1325, 0.876], ["O", 0.0192, 0.9266, 0.7717], ["O", 0.5634, 0.0852, 0.7987], ["Hf", 0.529, 0.8067, 0.9298], ["O", 0.4937, 0.4866, 0.6433], ["O", 0.0657, 0.1202, 0.9109], ["O", 0.8315, 0.6603, 0.9617], ["Hf", 0.0155, 0.3492, 0.6729], ["O", 0.2507, 0.1561, 0.7397], ["O", 0.6609, 0.8472, 0.6433], ["Zn", 0.9981, 0.1787, 0.9445], ["O", 0.076, 0.8908, 0.8375], ["O", 0.6413, 0.3204, 0.6436], ["Hf", 0.1863, 0.5377, 0.9356], ["Hf", 0.3401, 0.0015, 0.6693], ["O", 0.2079, 0.5089, 0.8212], ["O", 0.5488, 0.0987, 0.7449], ["Hf", 0.1954, 0.816, 0.8248], ["Zn", 0.1259, 0.7771, 0.8886], ["O", 0.3466, 0.6761, 0.9603], ["Zn", 0.4413, 0.1979, 0.7314], ["O", 0.8297, 0.1699, 0.9598], ["O", 0.6476, 0.8093, 0.9633], ["O", 0.7064, 0.445, 0.802], ["Zn", 0.8329, 0.5724, 0.8325], ["O", 0.989, 0.0064, 0.9625], ["O", 0.336, 0.1661, 0.6445], ["O", 0.3163, 0.1437, 0.9606], ["O", 0.8812, 0.2933, 0.8], ["O", 0.0086, 0.2259, 0.8574], ["Zn", 0.2019, 0.285, 0.7237], ["Zn", 0.9669, 0.286, 0.7613], ["Zn", 0.8745, 0.0159, 0.7143], ["Zn", 0.9728, 0.6416, 0.9442], ["O", 0.234, 0.8821, 0.7412], ["O", 0.355, 0.6746, 0.6452], ["O", 0.4946, 0.7572, 0.8496], ["Zn", 0.0203, 0.4801, 0.8191], ["Hf", 0.3947, 0.9321, 0.768], ["O", 0.6938, 0.1211, 0.8514], ["Zn", 0.6469, 0.7389, 0.8247], ["O", 0.8433, 0.694, 0.6444], ["O", 0.6344, 0.2959, 0.9597]]}, "definitions": "The barrier for holes is the channel's valence edge less the insulator's, and that for electrons is the insulator's conduction edge less the channel's. By our own rule, the glass's valence edge passes over one filled level for every 20 anions, which in oxides usually puts it 0.2 to 0.7 eV under the highest, and with nitrogen can put it further. Its conduction edge passes over up to as many empty levels that are spread over fewer than ten atoms.", "run_times": ["r²SCAN and HSE06 on the channel's crystal (4 atoms): 11 s on 16 vCPUs (Intel Xeon).", "melt, quench and vibrations of the glass with PET-MAD, 6 runs (115 atoms): 2,592 to 3,859 s each on 4 vCPUs (AMD EPYC).", "r²SCAN relaxation of the glass in the DFT code, 6 runs (115 atoms): 152 to 586 s each on 16 vCPUs (AMD EPYC, Intel Xeon).", "levels of the glass in the DFT code, once with HSE06 and twice with dielectric-dependent PBE0, 6 runs (115 atoms): 566 to 1,072 s each on 16 vCPUs (AMD EPYC, Intel Xeon).", "melt and quench of the insulator on the channel with PET-MAD, 10 runs (297 atoms): 714 to 2,907 s each on 16 vCPUs (AMD EPYC, Intel Xeon).", "r²SCAN relaxation of the stack in the DFT code, 10 runs (387 atoms): 479 to 3,977 s each on 16 vCPUs (AMD EPYC, Intel Xeon)."]}